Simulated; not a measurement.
{"formula": "SrMgNi2In4", "space_group": "Amm2", "property": "orbital make-up of the electronic states", "method": {"name": "r²SCAN, with Löwdin's projections of the states", "program": "our DFT code", "known_error": "In our tests on 61 crystals, our DFT code and VASP agreed within 0.05 eV on a centre and 1 point on a share nine times in ten, but another choice of orbitals often changes a share by 10 to 60% of itself, and typically moves a centre by 0.1 eV, or by 0.3 for an early metal's d and 0.7 for a metal's p."}, "notes": ["Our DFT code projects the states on free atoms' orbitals, made orthogonal by Löwdin's method, and our own script averages over energy, so counts and shares are approximate.", "A shell's centre is the mean energy of the middle 80% of its filled states, over all its element's atoms, and its marks are the means around their 10% and 90% points. Its count includes its share of the bonds, so a formally empty shell has one too.", "Energies are from the Fermi level, and states are counted down to −12 eV, or −17 for In 5s and In 5p. A shell may have gaps between its marks, so its centre is a mean and needn't be a level. Weight in a distant band can pull a mark far out, and the centre too.", "Densities of states are of both spins, and are converged to about 5%, except beside narrow peaks and in dips. Those at the Fermi level are averaged over about 0.1 eV, so beside a steep edge they take in its tail.", "The rest of the states lies in shells that aren't named, such as most elements' outer s, or in no orbital, as between the atoms. Most metals' empty p shells aren't projected on, so their neighbours' counts and shares take in part of that weight.", "The empty d shell of Sr is projected on for the shares, and not for the counts.", "The d shell of Sr is wide enough to take in part of the neighbours' states, so its weight at the Fermi level can be too high.", "These states are calculated without spin–orbit coupling, which would split In 5p."], "values": {"filled_shells": {"Ni 3d": {"electrons_per_atom": 9.0, "centre_eV": -1.53, "lower_mark_eV": -2.4, "upper_mark_eV": -0.8}, "In 5s": {"electrons_per_atom": 1.2, "centre_eV": -5.7, "lower_mark_eV": -8.4, "upper_mark_eV": -1.9}, "In 5p": {"electrons_per_atom": 2.5, "centre_eV": -2.86, "lower_mark_eV": -6.6, "upper_mark_eV": -0.6}}, "states_at_the_fermi_level_per_eV_per_atom": 0.39, "mean_states_per_eV_per_atom_in_ranges_from_the_fermi_level": {"−1.5 to 0 eV": 1.06, "−0.3 to 0 eV": 0.43, "0 to 0.3 eV": 0.36, "0 to 1.5 eV": 0.33}, "shares_at_the_fermi_level_percent": {"In 5p": 45, "Ni 3d": 29, "Sr 4d": 10, "In 5s": 6, "the rest": 10}, "states_at_the_fermi_level_per_eV_per_atom_of_its_element": {"Sr 4d": 0.31, "Ni 3d": 0.44, "In 5s": 0.045, "In 5p": 0.35}}, "structure": {"cell": {"a": 7.612, "b": 4.341, "c": 10.202}, "sites": [["Sr", "2a", 0, 0, 0], ["Mg", "2b", 0.5, 0, 0.1183], ["Ni", "2a", 0, 0, 0.2808], ["Ni", "2b", 0.5, 0, 0.8483], ["In", "4c", 0.2094, 0, 0.708], ["In", "4c", 0.3101, 0, 0.4079]], "relaxed_in": "r²SCAN", "starting_structure": "a calculated one from the Open Quantum Materials Database"}, "ground_state": {"method": "r²SCAN", "program": "our DFT code", "energy_above_hull_meV_per_atom": 93, "magnetic_order": "none"}, "notes_on_the_results": {"notes": ["Within 1.5 eV of the Fermi level the density of states, per eV and atom and averaged over about 0.1 eV, is highest (3.30) at −1.45 eV. It stays above half of that from −1.78 to −1.27 eV, which reaches beyond those 1.5 eV. Within 1.5 eV of the Fermi level it is lowest (0.30) at +1.30 eV."]}, "run_times": {"this_property": ["Our DFT code, r²SCAN single point with density of states, 2 runs (8 atoms, 405 k-points, 2,601-point k-mesh for the density of states): 50 to 55 s each on 16 vCPUs (AMD EPYC).", "Of these, the runs added for the analysis of the shells (methods run: r²SCAN) used 15 vCPU-minutes.", "Of these, the runs added for the analysis of the Fermi level (methods run: r²SCAN) used 13 vCPU-minutes.", "A calculation may also rest on runs that weren't added for it."]}}